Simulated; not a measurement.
{"formula": "TaNb4V", "space_group": "P4/mmm", "property": "relaxed structure and formation energy", "method": {"name": "r²SCAN", "program": "dft", "known_error": "On magnetic metals in our tests, it missed measured formation enthalpies by 0.08 eV per atom and volumes by 2% on average. Its competing phases and elements may have used any of our builds. Put on one zero, their energies agreed within 0.13 meV per atom in nine of ten, but about one magnetic run in fifty ended in another state."}, "notes": ["A learned potential took the relaxation's first steps, and DFT finished it. No distortion of lower symmetry was looked for, except any that an order of spins or orbitals brings, so the crystal may be unstable against one.", "The values with spin–orbit coupling rest on a further run, with no atom moved and the spins started along c. All the others leave it out.", "The hull is built from a list of measured and predicted phases of these elements, in the same method. Most of those were relaxed by a learned potential and then loosely by DFT, which in a few left the potential's cell as it was.", "In our tests the cohesive energies of 22 transition metals missed by 0.4 eV per atom on average, and a compound carries its elements' errors in proportion.", "The states at the Fermi level are averaged over about 0.1 eV.", "A label such as Nb1 counts that element's sites, in the structure's order.", "The formation energy is relative to bcc Ta, bcc Nb and bcc V.", "Our list of phases has no other structure of this formula, so none was compared.", "r²SCAN can give a metal moments that are too large, or that the real one lacks, and can choose the wrong order."], "values": {"formation_energy_eV_per_atom": 0.019, "energy_above_hull_meV_per_atom": 54, "cohesive_energy_eV_per_atom": 6.37, "band_gap_eV": 0.0, "states_at_fermi_level_per_eV_per_atom": 1.22, "unenhanced_sommerfeld_coefficient_mJ_per_K2_per_mol_of_atoms": 2.88, "density_g_per_cm3": 9.55, "volume_Å3_per_atom": 17.49, "magnetic_order": "antiferromagnetic", "kind_of_order_is_decided_in_this_method": true, "net_moment_μB_per_formula_unit": 0.0, "formation_energy_with_spin_orbit_eV_per_atom": 0.018, "band_gap_with_spin_orbit_eV": 0.0, "states_at_fermi_level_with_spin_orbit_per_eV_per_atom": 1.23, "dimensions_of_bonding": 3, "is_polar": false, "nearest_neighbours_Å": {"Nb–V": 2.8, "Nb–Nb": 2.84, "Ta–Nb": 2.86}, "neighbours": {"Ta": "10 Nb (8 at 2.86 and 2 at 3.29 Å) and 4 Ta at 3.29 Å", "Nb1": "4 V at 2.80 Å, 9 Nb (4 at 2.84, 1 at 3.13 and 4 at 3.29 Å) and 1 Ta at 3.29 Å", "Nb2": "9 Nb (4 at 2.84, 4 at 3.29 and 1 at 3.33 Å), 4 Ta at 2.86 Å and 1 V at 3.19 Å", "V": "10 Nb (8 at 2.80 and 2 at 3.19 Å) and 4 V at 3.29 Å"}, "lowest_mixture_of_other_formulas": [{"formula": "TaNb15", "space_group": "Cmmm", "share_of_atoms": 0.458, "formation_energy_eV_per_atom": -0.001, "structure_is_by_analogy": true}, {"formula": "Ta3Nb13", "space_group": "Amm2", "share_of_atoms": 0.292, "formation_energy_eV_per_atom": -0.003, "structure_is_from": "Alexandria"}, {"formula": "TaV2", "space_group": "P6_3/mmc", "share_of_atoms": 0.25, "formation_energy_eV_per_atom": -0.136, "structure_is_by_analogy": true}], "energy_above_that_mixture_meV_per_atom": 54}, "structure": {"cell": {"a": 3.288, "c": 9.707}, "sites": [["Ta", "1a", 0, 0, 0], ["Nb", "2g", 0, 0, 0.339], ["Nb", "2h", 0.5, 0.5, 0.1715], ["V", "1d", 0.5, 0.5, 0.5]], "relaxed_in": "r²SCAN", "before_relaxation": {"source": "a calculated one from the Alexandria database", "space_group": "P4/mmm", "cell": {"a": 3.271, "c": 9.824}, "sites": [["Ta", "1a", 0, 0, 0], ["Nb", "2g", 0, 0, 0.3431], ["Nb", "2h", 0.5, 0.5, 0.1719], ["V", "1d", 0.5, 0.5, 0.5]]}}, "notes_on_the_results": {"notes": ["The TaV₂ in the mixture lies 15 meV per atom below a measured form, which is in space group Fd-3m (COD 1527465)."]}, "run_times": {"relaxation_and_ground_state": ["The learned potential PET-OMat, first guess at the structure, which DFT may not use (6 atoms): 12 s on 4 vCPUs (AMD EPYC).", "r²SCAN single point, 10 runs: from 7 s (6 atoms, 324 k-points, light settings) to 26 s (12 atoms, 192 k-points, spin-polarised, light settings) on 4 vCPUs (AMD EPYC), summing to 2.6 min.", "r²SCAN single point, 4 runs (spin-polarised): from 10 s (12 atoms, 200 k-points, light settings) to 25 s (24 atoms, 96 k-points, light settings) on 16 vCPUs (AMD EPYC), summing to 62 s.", "r²SCAN relaxation, 2 runs (spin-polarised, 5 steps): 10 s (6 atoms, 384 k-points) and 15 s (12 atoms, 192 k-points) on 16 vCPUs (AMD EPYC).", "r²SCAN single point with band energies (12 atoms, 432 k-points, bands at 121 k-points, spin-polarised): 26 s on 16 vCPUs (AMD EPYC).", "r²SCAN single point with density of states (12 atoms, 147 k-points, 1,176-point k-mesh for the density of states, spin-polarised): 15 s on 16 vCPUs (AMD EPYC).", "r²SCAN+SOC single point with density of states (12 atoms, 147 k-points, 1,176-point k-mesh for the density of states): 47 s on 16 vCPUs (AMD EPYC).", "Together these used 58 vCPU-minutes."]}}